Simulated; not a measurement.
{"formula": "ZnGaAl6", "space_group": "P4/mmm", "property": "electric field gradients and quadrupole couplings", "method": {"name": "r²SCAN", "program": "dft", "known_error": "In our tests on 74 crystals, 83 quadrupole couplings of various elements lay typically 10% from the measured ones, and within 25% four times in five, though small ones can be far off."}, "notes": ["The gradients are for atoms at rest. Vzz is the tensor's principal value of largest size. A coupling is the size of eQVzz/h, for the isotope's tabulated quadrupole moment Q (Stone, IAEA, INDC(NDS)-0833, 2021). A site's number counts its element's sites in the structure's order."], "caution": "Some of these results are doubtful; see the notes after them.", "values": {"sites": {"Zn": {"Vzz_1e21_V_per_m2": null}, "Ga": {"Vzz_1e21_V_per_m2": 0.23, "asymmetry": 0.0, "isotope": "69Ga", "quadrupole_coupling_size_MHz": 0.943, "highest_NQR_line_MHz": 0.471}, "Al1": {"Vzz_1e21_V_per_m2": -0.54, "asymmetry": 0.0, "Vzz_axis": "along c", "isotope": "27Al", "quadrupole_coupling_size_MHz": 1.9, "highest_NQR_line_MHz": 0.571}, "Al2": {"Vzz_1e21_V_per_m2": -0.68, "asymmetry": 0.0, "Vzz_axis": "along c", "isotope": "27Al", "quadrupole_coupling_size_MHz": 2.42, "highest_NQR_line_MHz": 0.727}, "Al3": {"Vzz_1e21_V_per_m2": -0.63, "asymmetry": 0.06, "Vzz_axis": "at right angles to c", "isotope": "27Al", "quadrupole_coupling_size_MHz": 2.22, "highest_NQR_line_MHz": 0.667}}}, "structure": {"cell": {"a": 3.987, "c": 7.981}, "sites": [["Zn", "1a", 0, 0, 0], ["Ga", "1b", 0, 0, 0.5], ["Al", "1c", 0.5, 0.5, 0], ["Al", "1d", 0.5, 0.5, 0.5], ["Al", "4i", 0, 0.5, 0.2459]], "relaxed_in": "r²SCAN", "starting_structure": "a calculated one from the Alexandria database"}, "ground_state": {"method": "r²SCAN", "program": "dft", "energy_above_hull_meV_per_atom": 47, "magnetic_order": "none"}, "notes_on_the_results": {"notes": ["In 10²¹ V/m², Vzz comes out as −0.15 (asymmetry 0.00) at Zn. That isn't given as a value, since it changes much with the k-points.", "By Löwdin's projections, Al1's p orbital along the axis of Vzz holds 0.70 electrons, and the two across it 0.81 each on average; Al2's p orbital along the axis of Vzz holds 0.67 electrons, and the two across it 0.63 each on average; Al3's p orbital along the axis of Vzz holds 0.69 electrons, and the two across it 0.73 each on average. These counts move charge from anions to cations, so they compare only between sites with like neighbours, and to about 0.03 electron. In our tests an imbalance of under 0.2 electron followed the gradient poorly.", "At Ga, a coarser mesh of k-points may change the gradient by up to a quarter, or by 0.04 × 10²¹ V/m² where it is small."]}, "run_times": {"this_property": ["r²SCAN single point with electric field gradients (8 atoms, 3,150 k-points): 8 s on 16 vCPUs (AMD EPYC).", "r²SCAN single point with electric field gradients (8 atoms, 1,440 k-points): 13 s on 4 vCPUs (AMD EPYC).", "r²SCAN single point (8 atoms, 648 k-points): 16 s on 4 vCPUs (Intel Xeon).", "Together these used 4.1 vCPU-minutes."]}}